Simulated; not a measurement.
{"material": "amorphous Ba₃₉Al₃₅Si₂₆ oxide", "family": "silicate glasses and oxynitrides", "design": {"base": "Al", "second": "Si", "second_percent": 26, "third": "Ba", "third_percent": 39, "fourth": null, "fourth_percent": 0, "nitrogen": 0}, "nominal_atomic_percent": {"Al": 14.37, "Ba": 16.02, "O": 58.93, "Si": 10.68}, "method": "One cell of this glass, which learned potentials quenched from the melt and DFT then relaxed. One cell's values scatter about the glass's. Springs kept the hot anions from pairing. So fast a quench leaves more disorder than a real glass has, and the composition may really crystallise or unmix. VASP then calculated the cells in r²SCAN+rVV10 at one k-point, without spin. A cell counts as relaxed if no force is over 0.15 eV/Å. A learned potential proposes how the ions follow a strain or a field, and directions in which it slides are pinned. That can leave one cell's modulus a fifth too high. The moduli are Voigt's averages, an upper bound. Neighbours are counted within 1.32 times the cation's usual distance to its three nearest anions, and their means are over the cations. The mean bond length averages each kind of bond's median. The formation energy is from the elements' crystals and molecules, whose runs had their own cutoff and k-meshes, with no correction. The electrons' responses are plain r²SCAN's. The spectrum is of independent electrons on a finer mesh, with the empty bands raised by HSE06's shift. Tauc's line is fitted where α is 30,000 to 200,000 per cm, and no gap is given where it ends well below the cells' lowest transitions. The index is at 633 nm, from ε∞ in a finite field, with that spectrum's dispersion.", "check_against_measurements": {"summary": "Against measurements on dense films and bulk glasses of oxides and oxynitrides, this method's mean error, and its root-mean-square error in a change, were: density 1% low and 5% (45 cases); Young's modulus 18% low and 21% (29 cases); index 1% high and 3% (34 cases); dielectric constant κ 3% low and 37% (76 cases); Tauc gap 13% low and 23% (31 cases, and 1 with no value). Over amorphous materials of all sorts, they were 1% high and 2% for 50 bond lengths, and 1% high and 13% for 53 coordination numbers. No formation energy or thermal conductivity was compared.", "properties": {"density": {"bar": "met", "least_change_taken_as_resolved": "12%"}, "Young's modulus": {"bar": "missed, with an error in a change of 21% (23% among films), against a bar of 11% and 64% for predicting no change", "least_change_taken_as_resolved": "26%"}, "refractive index": {"bar": "missed, with an error in a change of 4.1% among films, against a bar of 3.5% and 19% for predicting no change", "least_change_taken_as_resolved": "7%"}, "dielectric constant κ": {"bar": "missed, with an error in a change of 37% (45% among films), against a bar of 15% and 90% for predicting no change", "least_change_taken_as_resolved": "57%"}, "Tauc gap": {"bar": "missed, with an error in a change of 23%, against a bar of 9% and 39% for predicting no change", "least_change_taken_as_resolved": "26%"}, "mean bond length": {"bar": "missed, with an error in a change of 2.7% among films, against a bar of 2% and 22% for predicting no change", "least_change_taken_as_resolved": "4%"}, "mean coordination number": {"bar": "missed, with an error in a change of 13% (15% among films), against a bar of 10% and 69% for predicting no change", "least_change_taken_as_resolved": "17%"}}}, "atoms_in_the_cell": {"Al": 14, "Ba": 16, "O": 59, "Si": 11}, "density_g_per_cm3": 4.079, "youngs_modulus_gpa": 64.467, "mean_coordination": 5.341, "mean_bond_length_angstrom": 2.285, "formation_energy_ev_per_atom": -3.234, "static_dielectric_constant": 10.732, "refractive_index": 1.688, "tauc_gap_ev": 5.816, "bulk_modulus_gpa": 53.599, "shear_modulus_gpa": 24.804, "electronic_dielectric_constant": 2.796, "hse06_gap_between_levels_at_gamma_ev": 5.112, "failures": [], "structure_from_the_learned_potential": {"cubic_cell_side_angstrom": 11.646, "positions_angstrom": {"Al": [[5.676, 0.238, 10.164], [4.57, 9.201, 3.095], [8.851, 3.749, 2.455], [8.404, 0.917, 4.023], [8.54, 0.02, 9.356], [9.579, 10.936, 6.59], [10.569, 5.681, 2.79], [4.417, 2.129, 8.237], [8.024, 6.513, 2.998], [0.219, 10.228, 6.003], [11.4, 8.294, 10.409], [5.773, 4.683, 1.853], [7.193, 2.783, 9.099], [0.315, 5.721, 8.274]], "Ba": [[10.701, 2.63, 6.55], [8.78, 6.221, 11.472], [10.47, 2.758, 10.75], [2.951, 1.758, 0.485], [4.318, 6.218, 8.574], [2.833, 9.533, 11.517], [11.277, 1.086, 2.633], [8.301, 10.088, 1.014], [6.758, 4.055, 5.545], [1.935, 5.569, 0.939], [6.12, 11.147, 6.234], [7.378, 8.591, 9.0], [1.647, 0.108, 8.649], [0.046, 8.717, 2.549], [2.022, 5.384, 5.143], [9.6, 6.97, 6.0]], "O": [[11.215, 11.624, 6.895], [4.687, 8.586, 1.448], [1.384, 3.613, 11.065], [1.221, 2.146, 5.201], [0.296, 9.999, 10.195], [8.62, 10.589, 7.985], [2.875, 8.603, 9.12], [0.799, 10.643, 4.402], [6.553, 8.612, 6.464], [9.081, 11.438, 2.928], [5.432, 10.74, 3.104], [8.464, 1.654, 8.748], [10.285, 9.48, 5.803], [4.217, 11.527, 10.976], [5.168, 4.173, 3.397], [0.4, 7.511, 8.789], [9.679, 8.315, 10.641], [8.626, 0.435, 5.688], [0.616, 0.73, 11.238], [8.752, 4.219, 7.134], [1.828, 4.977, 8.871], [8.495, 6.514, 8.378], [8.063, 4.22, 9.693], [3.735, 2.859, 4.949], [4.887, 6.007, 1.183], [3.094, 0.206, 4.86], [3.29, 2.791, 9.436], [5.009, 8.138, 4.358], [5.245, 0.597, 8.504], [7.288, 6.841, 4.57], [9.071, 2.507, 3.688], [6.456, 0.82, 1.356], [9.835, 0.031, 10.545], [5.988, 7.52, 10.954], [9.6, 7.151, 2.352], [7.064, 7.514, 1.756], [11.607, 5.4, 6.614], [5.81, 3.208, 8.053], [9.254, 5.177, 3.86], [2.714, 3.613, 2.539], [8.264, 2.718, 0.956], [0.711, 7.676, 0.104], [5.362, 6.204, 6.237], [10.941, 10.541, 0.992], [5.622, 3.301, 0.832], [1.332, 9.484, 7.11], [3.24, 1.598, 7.033], [0.681, 2.555, 8.723], [4.426, 1.623, 2.754], [2.353, 7.007, 7.085], [7.475, 4.965, 2.166], [6.516, 1.895, 10.597], [2.878, 9.561, 3.327], [10.509, 5.014, 9.141], [6.631, 1.191, 4.042], [7.161, 10.964, 10.256], [1.976, 0.147, 2.353], [0.531, 6.153, 3.163], [10.324, 4.377, 1.595]], "Si": [[5.721, 0.642, 2.825], [11.244, 11.121, 11.174], [2.248, 11.005, 3.709], [1.773, 3.461, 9.494], [2.703, 1.689, 5.512], [1.795, 8.196, 7.998], [8.955, 4.994, 8.52], [5.678, 7.418, 0.88], [3.967, 3.09, 3.35], [6.788, 2.232, 0.549], [6.01, 7.47, 5.442]]}}, "structure_relaxed_by_dft": {"cubic_cell_side_angstrom": 11.594, "positions_angstrom": {"Al": [[5.636, 0.231, 10.101], [4.555, 9.134, 3.029], [8.818, 3.721, 2.451], [8.364, 0.885, 4.021], [8.51, 0.022, 9.325], [9.528, 10.887, 6.567], [10.539, 5.651, 2.797], [4.414, 2.112, 8.173], [7.967, 6.467, 3.006], [0.235, 10.21, 6.004], [11.321, 8.268, 10.365], [5.722, 4.665, 1.842], [7.181, 2.773, 9.033], [0.351, 5.722, 8.229]], "Ba": [[10.709, 2.645, 6.509], [8.72, 6.184, 11.429], [10.439, 2.765, 10.696], [2.948, 1.799, 0.465], [4.368, 6.184, 8.536], [2.675, 9.605, 0.016], [11.269, 1.113, 2.644], [8.256, 10.039, 1.004], [6.761, 3.981, 5.473], [1.924, 5.606, 0.954], [5.962, 11.001, 6.13], [7.321, 8.571, 8.965], [1.701, 0.098, 8.662], [11.54, 8.722, 2.64], [2.161, 5.488, 5.134], [9.6, 6.919, 5.959]], "O": [[11.153, 11.593, 6.879], [4.664, 8.569, 1.365], [1.387, 3.645, 11.005], [1.196, 1.989, 5.094], [0.253, 9.968, 10.13], [8.628, 10.51, 7.988], [2.85, 8.639, 9.188], [0.833, 10.603, 4.405], [6.372, 8.48, 6.495], [9.06, 11.347, 2.941], [5.396, 10.681, 3.071], [8.467, 1.655, 8.715], [10.259, 9.442, 5.76], [4.169, 11.488, 10.909], [5.104, 4.172, 3.38], [0.412, 7.496, 8.762], [9.596, 8.289, 10.599], [8.52, 0.399, 5.686], [0.635, 0.736, 11.184], [8.738, 4.212, 7.078], [1.871, 4.984, 8.811], [8.449, 6.503, 8.313], [8.039, 4.209, 9.641], [3.68, 2.847, 4.931], [4.816, 5.984, 1.188], [3.163, 0.156, 4.824], [3.302, 2.785, 9.381], [4.98, 8.058, 4.28], [5.23, 0.571, 8.428], [7.248, 6.774, 4.59], [9.04, 2.47, 3.675], [6.416, 0.812, 1.325], [9.764, 0.059, 10.555], [6.026, 7.382, 10.89], [9.536, 7.107, 2.368], [7.005, 7.469, 1.774], [0.035, 5.412, 6.559], [5.803, 3.192, 7.986], [9.214, 5.119, 3.85], [2.652, 3.603, 2.52], [8.228, 2.711, 0.94], [0.667, 7.668, 0.131], [5.222, 6.065, 6.116], [10.933, 10.499, 1.007], [5.579, 3.296, 0.804], [1.358, 9.48, 7.109], [3.212, 1.571, 6.995], [0.7, 2.564, 8.666], [4.391, 1.627, 2.736], [2.425, 7.047, 7.106], [7.425, 4.922, 2.172], [6.479, 1.892, 10.516], [2.86, 9.468, 3.276], [10.484, 5.02, 9.084], [6.595, 1.187, 4.011], [7.124, 10.921, 10.221], [2.009, 0.125, 2.319], [0.538, 6.167, 3.194], [10.295, 4.354, 1.591]], "Si": [[5.682, 0.641, 2.794], [11.186, 11.088, 11.133], [2.269, 10.929, 3.68], [1.793, 3.473, 9.439], [2.692, 1.63, 5.468], [1.821, 8.21, 8.027], [8.926, 4.989, 8.467], [5.644, 7.368, 0.858], [3.909, 3.085, 3.334], [6.75, 2.226, 0.519], [5.915, 7.359, 5.407]]}}, "run_times": ["melt and quench on the learned potential PET-MAD-S 1.6 (with VASP's single points, to correct its pressure), 6 runs (95 to 100 atoms): 5,259 to 7,315 s each on 4 vCPUs (AMD EPYC).", "r²SCAN+rVV10 relaxation in VASP, 6 runs (95 to 100 atoms): 296 to 1,931 s each on 16 vCPUs (AMD EPYC).", "r²SCAN response to a field in VASP, 4 runs (95 to 100 atoms): 1,229 to 2,161 s each on 16 vCPUs (AMD EPYC).", "r²SCAN+rVV10 force constants in VASP, 4 runs (95 to 100 atoms): 548 to 1,442 s each on 16 vCPUs (AMD EPYC).", "r²SCAN+rVV10 elastic constants in VASP, 6 runs (95 to 100 atoms): 780 to 2,576 s each on 16 vCPUs (AMD EPYC, Intel Xeon).", "HSE06 levels in VASP, 4 runs (95 to 100 atoms): 224 to 350 s each on 16 vCPUs (AMD EPYC, Intel Xeon).", "r²SCAN optical spectrum in VASP, 4 runs (95 to 100 atoms): 326 to 1,213 s each on 16 vCPUs (AMD EPYC, Intel Xeon)."]}